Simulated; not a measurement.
{"formula": "Tl2Ba2O5", "space_group": "Pnma", "property": "electric field gradients and quadrupole couplings", "method": {"name": "r²SCAN", "program": "dft", "known_error": "In our tests on 74 crystals, 83 quadrupole couplings of various elements lay typically 10% from the measured ones, and within 25% four times in five, though small ones can be far off."}, "notes": ["The gradients are for atoms at rest. Vzz is the tensor's principal value of largest size. A coupling is the size of eQVzz/h, for the isotope's tabulated quadrupole moment Q (Stone, IAEA, INDC(NDS)-0833, 2021). A site's number counts its element's sites in the structure's order.", "Spin–orbit coupling is left out, which can move the gradients at and beside Tl. In our tests it moved some heavy elements' by next to nothing, and Bi's in Bi₂Se₃ by over half.", "We haven't compared a gradient at Tl1 and Tl2 with measurement, so the known error doesn't cover it."], "caution": "Some of these results are doubtful; see the notes after them.", "structure": {"cell": {"a": 6.072, "b": 17.265, "c": 6.307}, "sites": [["Tl", "4a", 0, 0, 0], ["Tl", "4c", 0.0249, 0.25, 0.0521], ["Ba", "8d", 0.0056, 0.1108, 0.5161], ["O", "4c", 0.3878, 0.25, 0.1198], ["O", "8d", 0.038, 0.6382, 0.0675], ["O", "8d", 0.2576, 0.5129, 0.729]], "relaxed_in": "r²SCAN", "starting_structure": "a measured one from the Crystallography Open Database"}, "values": {"sites": {"Tl1": {"Vzz_1e21_V_per_m2": -42.5, "asymmetry": 0.27}, "Tl2": {"Vzz_1e21_V_per_m2": -27.3, "asymmetry": 0.24}, "Ba": {"Vzz_1e21_V_per_m2": 7.12, "asymmetry": 0.23, "isotope": "137Ba", "quadrupole_coupling_size_MHz": 40.6, "highest_NQR_line_MHz": 20.5}, "O1": {"Vzz_1e21_V_per_m2": 8.65, "asymmetry": 0.94, "Vzz_axis": "at 28° to its shortest bond (to Tl)", "isotope": "17O", "quadrupole_coupling_size_MHz": 5.35, "highest_NQR_line_MHz": 1.43}, "O2": {"Vzz_1e21_V_per_m2": 13.1, "asymmetry": 0.12, "Vzz_axis": "towards a neighbouring Tl", "isotope": "17O", "quadrupole_coupling_size_MHz": 8.09, "highest_NQR_line_MHz": 2.42}, "O3": {"Vzz_1e21_V_per_m2": 13.3, "asymmetry": 0.06, "Vzz_axis": "towards a neighbouring Tl", "isotope": "17O", "quadrupole_coupling_size_MHz": 8.25, "highest_NQR_line_MHz": 2.47}}}, "ground_state": {"method": "r²SCAN", "program": "dft", "energy_above_hull_meV_per_atom": 0, "magnetic_order": "none"}, "notes_on_the_results": {"notes": ["By Löwdin's projections, O1's p orbital along the axis of Vzz holds 1.51 electrons, and the two across it 1.72 each on average; O2's p orbital along the axis of Vzz holds 1.43 electrons, and the two across it 1.75 each on average; O3's p orbital along the axis of Vzz holds 1.43 electrons, and the two across it 1.76 each on average. These counts move charge from anions to cations, so they compare only between sites with like neighbours, and to about 0.03 electron. In our tests such counts followed large changes of a gradient, but not always those of about 10%.", "Where the asymmetry is near 1, Vzz's sign and axis say little.", "The remaining notes are on the crystal's structure and ground state.", "At its size, the gap in r²SCAN is typically 20 to 40% too narrow, by our tests, and can be under half the real one."]}, "run_times": {"this_property": ["r²SCAN single point with electric field gradients (36 atoms, 60 k-points): 16 s on 16 vCPUs (AMD EPYC).", "r²SCAN single point (36 atoms, 60 k-points): 27 s on 16 vCPUs (AMD EPYC).", "Together these used 11 vCPU-minutes."]}}